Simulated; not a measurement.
{"formula": "TlCrF4", "space_group": "C2/c", "property": "electric field gradients and quadrupole couplings", "method": {"name": "r²SCAN+U (U = 1 eV on Cr)", "program": "dft", "known_error": "In our tests on 74 crystals, none a known magnet or with a U, 83 quadrupole couplings lay typically 10% from the measured ones, but small ones can be far off, and in four salts with nearly degenerate d orbitals Fe's Mössbauer splittings were mostly 1.6 to 3 times too large."}, "notes": ["The gradients are for atoms at rest. Vzz is the tensor's principal value of largest size. A coupling is the size of eQVzz/h, for the isotope's tabulated quadrupole moment Q (Stone, IAEA, INDC(NDS)-0833, 2021). A site's number counts its element's sites in the structure's order.", "Spin–orbit coupling is left out, which can move the gradients at and beside Tl. In our tests it moved some heavy elements' by next to nothing, and Bi's in Bi₂Se₃ by over half.", "We haven't compared a gradient at Tl with measurement, so the known error doesn't cover it.", "The gradients are those of the magnetic state, whose order, uneven filling of the orbitals or slight distortion can give a site a gradient or an asymmetry that the structure's symmetry forbids. Where it makes a site's atoms differ, the largest is given. An NQR line leaves out the hyperfine field of that order, which would split it.", "The remaining notes are on the crystal's structure and ground state.", "In our tests on five chlorides and bromides, the gap in r²SCAN with a U was up to 1.5 eV too narrow. We have tested no fluoride, whose gap may be several eV too narrow.", "r²SCAN+U can choose the wrong magnetic order, or give one to a crystal that really has none."], "caution": "The crystal's structure or ground state is in some doubt; see the notes after the results.", "structure": {"cell": {"a": 13.883, "b": 5.204, "c": 5.223, "beta": 111.88}, "sites": [["Tl", "4e", 0, 0.2373, 0.25], ["Cr", "4c", 0.25, 0.25, 0], ["F", "8f", 0.1082, 0.3349, 0.8392], ["F", "8f", 0.2199, 0.0582, 0.2773]], "relaxed_in": "r²SCAN+U (U = 1 eV on Cr)", "starting_structure": "a calculated one, made by putting other elements into a structure from the Materials Project or the Crystallography Open Database and relaxing it with the learned potential PET-OMat"}, "values": {"sites": {"Tl": {"Vzz_1e21_V_per_m2": -6.54, "asymmetry": 0.3}, "Cr": {"Vzz_1e21_V_per_m2": -5.29, "asymmetry": 0.11, "Vzz_axis": "towards a neighbouring F", "isotope": "53Cr", "quadrupole_coupling_size_MHz": 19.2, "highest_NQR_line_MHz": 9.61}, "F1": {"Vzz_1e21_V_per_m2": 8.1, "asymmetry": 0.05}, "F2": {"Vzz_1e21_V_per_m2": 12.0, "asymmetry": 0.27}}}, "ground_state": {"method": "r²SCAN+U", "program": "dft", "energy_above_hull_meV_per_atom": 0, "magnetic_order": "antiferromagnetic"}, "notes_on_the_results": {"notes": ["Among the atoms of Cr, Vzz lies along 2 different directions.", "By Löwdin's projections, Cr's d orbitals hold 4.04 electrons, and dxy + dx²−y² − (dxz + dyz)/2 − dz² is −0.09, with z along the axis of Vzz. These counts move charge from anions to cations, so they compare only between sites with like neighbours, and to about 0.03 electron. A positive imbalance makes Vzz more positive, but uneven p orbitals, which aren't counted, often outweigh it.", "The remaining notes are on the crystal's structure and ground state.", "In rougher runs, whose k-points may differ, another magnetic order lies only 2.5 meV per Cr above the one that is given, and has a gap in r²SCAN+U that is about 0.3 eV narrower."]}, "run_times": {"this_property": ["r²SCAN+U single point with electric field gradients (12 atoms, 200 k-points, spin-polarised): 22 s on 16 vCPUs (Intel Xeon).", "r²SCAN+U single point (12 atoms, 200 k-points, spin-polarised): 36 s on 16 vCPUs (Intel Xeon).", "Together these used 15 vCPU-minutes."]}}